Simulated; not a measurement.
{"formula": "CsCuZrS3", "space_group": "Cmcm", "property": "the band gap in LAK, TASK, mTASK or HLE17, semilocal stand-ins for a hybrid", "method": {"name": "a meta-GGA made for gaps, starting from the crystal as relaxed in r²SCAN", "program": "VASP 6.6.1", "settings": {"functional": "LAK"}, "run_in": "LAK", "in_general": "Each meta-GGA is self-consistent on the ground state's structure and magnetic order, without spin–orbit coupling. Against measured gaps, our mean signed errors for s–p semiconductors and for insulators over 4.5 eV were: TASK +0.1 and −0.5 eV, mTASK +0.4 and +0.5, LAK −0.2 and −2.4, HLE17 −0.3 and −1.7, and r²SCAN −0.6 and −2.5. All were low for oxides with empty d shells, and TASK averaged −0.7 in oxides and fluorides. VASP gives the levels, and our own scripts find the band edges. Any check in GPAW calls Libxc through a wrapper of our own for LAK and HLE17, and makes some of its PAW files afresh."}, "structure": {"cell": {"a": 3.786, "b": 15.514, "c": 9.86}, "sites": [["Cs", "4c", 0, 0.258, 0.25], ["Cu", "4c", 0, 0.5338, 0.25], ["Zr", "4a", 0, 0, 0], ["S", "4c", 0, 0.9459, 0.25], ["S", "8f", 0, 0.3901, 0.5521]], "relaxed_in": "r²SCAN", "starting_structure": "a calculated one from the Alexandria database"}, "values": {"band_gap_in_LAK_in_eV": 0.96, "excess_of_the_least_direct_gap_over_the_band_gap_in_LAK_in_eV": 0}, "notes_on_the_results": {"notes": ["Band gap in LAK, by VASP, on the structure that r²SCAN gave: 0.96 eV, direct, at Γ.", "Band gap in r²SCAN itself, by our DFT code in the ground state: 0.87 eV, direct, at Γ."]}, "run_times": {"this_calculation": ["VASP, LAK ground state and band-edge search (12 atoms, 81 k-points): 9.6 min on 16 vCPUs (AMD EPYC)."]}}